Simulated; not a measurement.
{"reaction": "[Pt(OH)₂(H₂O)₄]²⁺ + 2 e⁻ ⇌ [Pt(OH)₂(H₂O)₂] + 2 H₂O", "what": "Reduction of Pt(IV) with only water's ligands, at a net charge of +2, to Pt(II), with no proton", "about": "An equilibrium in water at 25 °C and infinite dilution, of the sort that decides what wet etches, cleans and polishes dissolve and keep in solution. A complex here has one central atom, and is given in its lowest form found, with whatever number of bound waters that has. Ions and ligands are crossed to fill series, so many of these species would really precipitate, polymerise or react further, or form too slowly to be seen, and none of that is considered.", "series": ["Reduction of M(IV) with only water's ligands, at a net charge of +2, to M(II), with no proton", "Reduction of Pt(IV) with only water's ligands, at a net charge of q, to Pt(II), with no proton"], "method": {"solvent": "There are two models of the water, both inside a continuum. The fuller one gives each solute 12 explicit outer waters, beyond any that are bound to its centre. The other has no outer waters. The continuum has no hydrogen bonds, and hydrates small or highly charged ions too weakly, so without outer waters a reaction that neutralises charge is often too favourable by many powers of ten.", "structures": "The learned potential OrbMol-v2, with a cheap continuum and corrections from DFT, searched the number of bound waters, the donors, the protons' places, the shape and the conformation. The lowest forms were then relaxed in B3LYP-D4 by PySCF, in C-PCM water with SMD's radii, with def2-SVP on H to F, def2-TZVP on heavier atoms (less the main groups' f functions), and diffuse functions on N, chalcogens and halogens. They were ranked by their free energy in ωB97M-V, the main method, less 8 kJ/mol for each bound water, which is our estimate of its gain from outer waters. The lowest was given outer waters, as were any close second and any likely form with one or two more bound waters, which may last only among outer ones. The lowest of those was then taken, by that method and the potential's vibrations, or by DFT's own where those were in doubt. It's used in every method. The model with no outer waters uses the form from which that cluster was begun, which needn't be its own lowest. Except under its clusters, a species is described below as it is with no outer waters.", "outer_waters": "The learned potential searched about 250 arrangements of the outer waters on that form, and B3LYP-D4 relaxed the whole of the likeliest cluster in which the solute keeps its protons and ligands. Its vibrations are from one-sided differences of DFT's forces, less the potential's estimate of their anharmonic error. A solute X has the chemical potential of X(H₂O)₁₂, less that of (H₂O)₁₂ at a twelfth of the liquid's concentration. One minimum so stands for the liquid's many arrangements. Bound waters may come off as it relaxes, which leaves more than 12 outer ones, and those further ones are subtracted at water's own chemical potential. The solute's conformation isn't searched again among the waters, so it may keep an inner hydrogen bond that they would really open. A free ligand, or an ion with only water's ligands, usually has the mean of two or three independent searches. Any CCSD(T) value with outer waters is ωB97M-V's, plus what CCSD(T) changes in the reaction without them, in which each proton is for this counted as H₃O⁺ less H₂O. There is none if a species has another form among the waters.", "free_energies": "All methods share the terms for nuclear motion: a rigid rotor with B3LYP-D4's unscaled harmonic vibrations, from differences of its forces, with Grimme's free-rotor entropy for modes under about 100 cm⁻¹. Small imaginary wavenumbers, which waters' nearly free turns often give, count as real. The terms include the spin's multiplicity and the symmetry number, which for a complex and its clusters is that of its donors on the nearest ideal polyhedron, halved if it's chiral and its ligand isn't. A linear complex has the whole molecule's, if that is larger. Other forms, conformers and orbital degeneracy aren't counted. Solutes are at 1 mol/L, and water is the pure liquid.", "energies": "Final energies are single points by PySCF, in the def2-TZVPD basis with density fitting, in SMD's continuum of water at 25 °C, with SMD18's radii for Br and I and at least 2 Å for each metal. Elements past Kr have def2's scalar-relativistic core potentials, and there is no other relativity, no spin–orbit coupling and no counterpoise correction. The second continuum is C-PCM, with 1.2 times the van der Waals radii (1.32 Å for H, and at least 2.4 Å for metals) and no surface tensions. The values in a vacuum are on the same structures. There most ions with two or more negative charges don't bind their last electrons, which only the basis holds in. CCSD(T) is a composite estimate of its basis limit in a vacuum, with ωB97M-V's solvation energy added: Hartree–Fock in quadruple zeta, MP2's correlation extrapolated from triple and quadruple zeta (both by PySCF), and Psi4's DLPNO-CCSD(T) less its local MP2 in triple zeta, with its normal cut-offs, but for a tight one on pairs and looser ones on triples. The bases are jun-cc-pV(n+d)Z for H, B to F and Al to Cl, cc-pwCVnZ for the d block, and aug-cc-pwCVnZ less its highest diffuse shell for the heavier p block, with core potentials from Cu on. The d block's outer cores and the heavier p block's d shells are correlated, and other cores are frozen. On 14 small reactions of ours, the local approximation was 0.014 eV (0.6% of their mean size) from canonical CCSD(T) on average, and at most 0.04 eV (3%), and bound every complex a little too weakly.", "water": "With outer waters, a water molecule's chemical potential is the step from (H₂O)₁₂ to (H₂O)₁₃, by the means of about 16 searches of each. Without them, it's that of one molecule in the continuum, at 55.34 mol/L.", "protons": "With outer waters, the proton's chemical potential is calculated, as the step from (H₂O)₁₂ to H⁺(H₂O)₁₂. Without them it isn't calculated: its hydration free energy is −1112.5 kJ/mol, which Tissandier and colleagues derived from measurements (as given by Kelly, Cramer and Truhlar, J. Phys. Chem. B 111, 408).", "electrons": "The electron is at the standard hydrogen electrode, with H₂ gas at 1 bar calculated in the same method.", "properties": "Charges, spins and Wiberg's bond orders are of ωB97M-V's orbitals in SMD, in intrinsic atomic orbitals that are built on the free atoms' Hartree–Fock orbitals. The frontier levels are that calculation's too, where the lowest empty one is often a diffuse state, and the dipole is about the centre of mass.", "tests": "Of 464 species that were searched again with twice the starts, 13 came out over 14 kJ/mol lower with outer waters, which is 2.5 powers of ten in a constant, and 13 as much higher. The largest fall was 25 kJ/mol. Of 925 searches of outer waters on ions that had several, 1 ended over 25 kJ/mol above their middle one, or the lower of two. Such a stray is left out, but wouldn't be noticed in a complex with a ligand, which nearly always has only one. In 189 reactions with no outer waters, ωB97M-V/def2-QZVPPD was 2.9 kJ/mol from the main method on average (4.2% of their free energies' mean size). In 189 reactions with no outer waters, ωB97M-V by Psi4 was 0.9 kJ/mol from the main method on average (1.3% of their free energies' mean size).", "runs": "The runs below include those on rival forms, whose warnings needn't apply to the forms that are used."}, "results": [{"model": "with 12 outer waters", "equation": "[Pt(OH)₂(H₂O)₄]²⁺ + 2 e⁻ ⇌ [Pt(OH)₂(H₂O)₂] + 2 H₂O", "known_error": "Against 76 potentials that were measured, or follow from measured constants, ωB97M-V's values with 12 outer waters were 0.20 V off on average (34% of their mean size), with a mean error of +0.12. The other methods' average misses were: PBE0-D3(BJ) 0.19, r²SCAN-D4 0.31, CCSD(T) 0.08 (on 12). Between like-charged cases that differ only in the ion or the ligand, the 104 changes were off by 35% of their measured mean size, and 96% of the 83 of 0.2 V or more had the right sign. Within one oxidation state, the 46 changes were off by 14% of their measured mean size, and 100% of the 35 of 0.2 V or more had the right sign. The check of ωB97M-V, whose marks were 0.3 V, 50% and 85%, was passed. For the 47 with only water's ligands, the mean error was +0.14, with a standard deviation of 0.27. Too few have this case's charges or this ion to give an error for those.", "scatter": "Independent searches of one solute's outer waters scatter by about 6 kJ/mol, which here is a standard deviation of about 0.02 in the value.", "standard potential against the hydrogen electrode, in V": {"ωB97M-V": 0.83, "PBE0-D3(BJ)": 0.88, "r²SCAN-D4": 0.63, "CCSD(T)": 0.83}, "agreement": "The 4 methods agree in sign, and span 0.25, or 30% of ωB97M-V's value. They share the structures and the model of the water, whose errors aren't in that spread."}, {"model": "with no outer waters", "equation": "[Pt(OH)₂(H₂O)₄]²⁺ + 2 e⁻ ⇌ [Pt(OH)₂(H₂O)₂] + 2 H₂O", "known_error": "Against 76 potentials that were measured, or follow from measured constants, ωB97M-V's values with no outer waters were 0.47 V off on average (83% of their mean size), with a mean error of +0.43. The other methods' average misses were: PBE0-D3(BJ) 0.36, r²SCAN-D4 0.27, LC-ωPBE-D3(BJ) 0.44, CCSD(T) 0.29 (on 12). Between like-charged cases that differ only in the ion or the ligand, the 104 changes were off by 29% of their measured mean size, and 99% of the 83 of 0.2 V or more had the right sign. Within one oxidation state, the 46 changes were off by 18% of their measured mean size, and 100% of the 35 of 0.2 V or more had the right sign. The check of ωB97M-V, whose marks were 0.3 V, 50% and 85%, was missed. For the 47 with only water's ligands, the mean error was +0.43, with a standard deviation of 0.37. Too few have this case's charges or this ion to give an error for those.", "standard potential against the hydrogen electrode, in V": {"ωB97M-V": 1.31, "PBE0-D3(BJ)": 1.13, "r²SCAN-D4": 0.94, "LC-ωPBE-D3(BJ)": 1.13, "CCSD(T)": 1.21}, "agreement": "The 5 methods agree in sign, and span 0.37, or 28% of ωB97M-V's value. They share the structures and the model of the water, whose errors aren't in that spread.", "in_another_continuum": {"ωB97M-V in C-PCM": 1.56}}], "free_energy's_parts_kJ_per_mol, with H₂ as the reductant": {"ωB97M-V energy in a vacuum": 1297.7, "ωB97M-V SMD solvation": 794.7, "the protons' cited hydration": -2225.1, "B3LYP-D4 nuclear motion, with spin and symmetry": -120.5, "total with no outer waters": -253.1, "ωB97M-V change to the model with outer waters": 92.1, "total with 12 outer waters": -161.0}, "species": [{"species": "[Pt(OH)₂(H₂O)₄]²⁺", "spin": "singlet", "spins_tried": ["singlet"], "coordination_number": 6, "shape": "octahedral", "opposite_each_other": ["H₂O and H₂O", "H₂O and OH", "H₂O and OH"], "bonds_to_the_centre": [{"donor": "OH", "B3LYP-D4_lengths_Å": [1.951, 1.951], "ωB97M-V_bond_orders": [0.64, 0.64]}, {"donor": "H₂O", "B3LYP-D4_lengths_Å": [2.02, 2.021, 2.1, 2.101], "ωB97M-V_bond_orders": [0.41, 0.41, 0.28, 0.28]}], "ωB97M-V_charges_e": {"Pt": 1.77, "H₂O, on average": 0.27, "OH, on average": -0.42}, "most_positive_proton": {"on": "O", "ωB97M-V_charge_e": 0.467, "B3LYP-D4_bond_length_Å": 0.98}, "ωB97M-V_levels_eV": {"highest filled": -10.974, "lowest empty": -1.041}, "ωB97M-V_dipole_D": 1.99, "ωB97M-V_SMD_solvation_energy_kJ_per_mol": -996.5, "CCSD_T1_diagnostic": 0.0166, "B3LYP-D4_zero_point_energy_kJ_per_mol": 348.4, "symmetry_number": 2, "searched": {"relaxations by the learned potential": 264, "constitutions ranked by DFT": 5, "forms that DFT began to relax": 5}, "B3LYP-D4_harmonic_wavenumbers_cm⁻¹": "77i 120 157 162 174 176 184 196 203 214 218 234 237 247 377 437 440 506 527 627 627 700 708 757 774 862 868 887 932 1078 1192 1594 1597 1600 1605 3621 3631 3675 3677 3692 3695 3734 3743 3746 3746", "B3LYP-D4_atoms_Å": "Pt 0.000 0.000 0.000; O -0.656 -1.690 1.061; O 1.832 -0.505 0.444; O 0.011 -1.103 -1.693; O -0.035 1.096 1.697; O -2.012 0.505 -0.337; O 0.524 1.542 -1.075; H 0.094 -2.235 1.367; H -1.162 -1.454 1.862; H 2.409 -0.217 -0.285; H 0.295 -0.543 -2.446; H 0.654 -1.840 -1.640; H -0.193 2.044 1.510; H 0.841 1.046 2.134; H -2.097 1.374 -0.775; H -2.463 -0.135 -0.920; H 1.369 1.876 -0.726", "its_clusters_with_outer_waters": [{"hydrogen_bonds_given_to_the_outer_waters": 10, "hydrogen_bonds_taken_from_them": 5, "ωB97M-V_charge_on_them_e": 0.74, "B3LYP-D4_bonds_to_the_centre_Å": {"OH": [1.976, 1.985], "H₂O": [2.019, 2.031, 2.075, 2.08]}, "ωB97M-V_chemical_potential_less_that_with_no_outer_waters_kJ_per_mol": -95.7}, {"hydrogen_bonds_given_to_the_outer_waters": 10, "hydrogen_bonds_taken_from_them": 4, "ωB97M-V_charge_on_them_e": 0.72, "B3LYP-D4_bonds_to_the_centre_Å": {"OH": [1.988, 1.995], "H₂O": [2.019, 2.033, 2.058, 2.061]}, "ωB97M-V_chemical_potential_less_that_with_no_outer_waters_kJ_per_mol": -82.6}, {"hydrogen_bonds_given_to_the_outer_waters": 10, "hydrogen_bonds_taken_from_them": 4, "ωB97M-V_charge_on_them_e": 0.72, "B3LYP-D4_bonds_to_the_centre_Å": {"OH": [1.974, 1.976], "H₂O": [2.015, 2.028, 2.07, 2.084]}, "ωB97M-V_chemical_potential_less_that_with_no_outer_waters_kJ_per_mol": -99.8}], "the_first_cluster's_B3LYP-D4_atoms_Å": "Pt 0.000 0.000 0.000; O -0.544 -1.760 0.967; O 1.874 -0.216 0.617; O 0.393 -1.072 -1.665; O -0.443 1.082 1.660; O -1.998 0.169 -0.532; O 0.437 1.630 -1.027; H 0.278 -2.273 1.235; H -1.058 -1.550 1.808; H 2.483 0.152 -0.061; H 1.126 -0.633 -2.232; H 0.720 -2.022 -1.462; H -1.027 1.904 1.467; H 0.413 1.404 2.109; H -2.167 1.063 -0.947; H -2.232 -0.529 -1.226; H 1.082 2.171 -0.520; O 2.296 -0.082 -3.084; H 2.843 0.434 -2.440; H 1.981 0.565 -3.734; O 1.194 -3.479 -1.203; H 1.944 -3.714 -1.770; H 1.557 -3.424 -0.285; O -1.992 3.096 1.254; H -1.595 3.936 1.531; H -2.085 3.157 0.274; O 3.675 1.126 -1.082; H 4.633 1.053 -0.954; H 3.398 1.972 -0.658; O 1.911 1.670 2.531; H 2.182 1.496 3.466; H 2.162 0.882 1.988; O 2.420 3.148 0.275; H 2.329 2.854 1.210; H 2.469 4.115 0.290; O 1.836 -2.803 1.330; H 2.136 -1.877 1.162; H 2.233 -3.113 2.180; O 2.618 1.277 5.142; H 2.101 0.579 5.576; H 3.542 1.006 5.263; O -1.787 -0.949 3.134; H -1.533 -0.032 2.911; H -2.756 -0.967 3.083; O -1.943 2.665 -1.426; H -2.189 3.000 -2.301; H -0.966 2.456 -1.438; O 2.887 -3.770 3.666; H 3.848 -3.661 3.744; H 2.529 -3.351 4.466; O -2.392 -1.631 -2.382; H -2.748 -2.473 -2.057; H -1.438 -1.789 -2.508"}, {"species": "[Pt(OH)₂(H₂O)₂]", "spin": "singlet", "spins_tried": ["singlet"], "coordination_number": 4, "shape": "square planar", "opposite_each_other": ["H₂O and OH", "H₂O and OH"], "bonds_to_the_centre": [{"donor": "OH", "B3LYP-D4_lengths_Å": [1.982, 1.987], "ωB97M-V_bond_orders": [0.55, 0.54]}, {"donor": "H₂O", "B3LYP-D4_lengths_Å": [2.115, 2.116], "ωB97M-V_bond_orders": [0.27, 0.27]}], "ωB97M-V_charges_e": {"Pt": 0.84, "H₂O, on average": 0.18, "OH, on average": -0.6}, "most_positive_proton": {"on": "O", "ωB97M-V_charge_e": 0.446, "B3LYP-D4_bond_length_Å": 0.974}, "ωB97M-V_levels_eV": {"highest filled": -8.752, "lowest empty": 0.749}, "ωB97M-V_dipole_D": 8.93, "ωB97M-V_SMD_solvation_energy_kJ_per_mol": -140.2, "CCSD_T1_diagnostic": 0.0181, "B3LYP-D4_zero_point_energy_kJ_per_mol": 200.2, "symmetry_number": 2, "searched": {"relaxations by the learned potential": 264, "constitutions ranked by DFT": 4, "forms that DFT began to relax": 6}, "B3LYP-D4_harmonic_wavenumbers_cm⁻¹": "36 67 131 153 170 189 197 207 222 399 401 560 571 598 602 719 725 911 938 1586 1586 3705 3712 3764 3772 3776 3781", "B3LYP-D4_atoms_Å": "Pt 0.000 0.000 0.000; O 0.077 -0.898 -1.914; O 1.950 0.363 -0.112; O -0.125 0.859 1.782; O -2.082 -0.366 0.086; H 0.773 1.138 2.019; H -2.579 0.219 -0.513; H -0.054 -1.862 -1.868; H 2.394 -0.383 0.322; H 0.964 -0.778 -2.299; H -2.441 -0.188 0.974", "its_clusters_with_outer_waters": [{"hydrogen_bonds_given_to_the_outer_waters": 6, "hydrogen_bonds_taken_from_them": 6, "ωB97M-V_charge_on_them_e": -0.01, "B3LYP-D4_bonds_to_the_centre_Å": {"OH": [2.014, 2.014], "H₂O": [2.094, 2.095]}, "ωB97M-V_chemical_potential_less_that_with_no_outer_waters_kJ_per_mol": -23.9}, {"hydrogen_bonds_given_to_the_outer_waters": 6, "hydrogen_bonds_taken_from_them": 5, "ωB97M-V_charge_on_them_e": 0.0, "B3LYP-D4_bonds_to_the_centre_Å": {"OH": [2.01, 2.014], "H₂O": [2.073, 2.085]}, "ωB97M-V_chemical_potential_less_that_with_no_outer_waters_kJ_per_mol": -35.1}, {"hydrogen_bonds_given_to_the_outer_waters": 5, "hydrogen_bonds_taken_from_them": 5, "ωB97M-V_charge_on_them_e": 0.01, "B3LYP-D4_bonds_to_the_centre_Å": {"OH": [2.006, 2.02], "H₂O": [2.066, 2.094]}, "ωB97M-V_chemical_potential_less_that_with_no_outer_waters_kJ_per_mol": -39.3}], "the_first_cluster's_B3LYP-D4_atoms_Å": "Pt 0.000 0.000 0.000; O -0.273 -0.759 -1.932; O 1.963 0.293 -0.342; O 0.198 0.633 1.901; O -2.026 -0.367 0.388; H 0.961 1.238 1.948; H -2.567 -0.221 -0.437; H -0.246 -1.770 -1.831; H 2.392 -0.492 0.068; H 0.511 -0.506 -2.496; H -2.350 0.245 1.109; O -3.263 -4.782 1.997; H -3.163 -5.006 2.936; H -3.241 -5.639 1.541; O 2.025 0.121 -2.969; H 2.177 0.212 -1.980; H 2.625 -0.581 -3.262; O -1.297 -3.049 1.091; H -1.739 -2.193 0.919; H -1.997 -3.660 1.418; O -0.211 -3.326 -1.457; H 0.753 -3.503 -1.317; H -0.605 -3.330 -0.552; O 2.731 2.109 1.392; H 2.487 1.474 0.648; H 2.694 2.998 1.008; O 2.493 -3.633 -1.094; H 2.701 -3.086 -0.293; H 2.774 -4.532 -0.867; O -2.287 1.312 2.422; H -1.295 1.168 2.388; H -2.583 0.908 3.252; O 5.201 -1.384 2.384; H 5.200 -0.393 2.426; H 5.998 -1.614 1.884; O 2.898 -1.991 1.015; H 2.172 -2.027 1.685; H 3.734 -1.821 1.513; O 5.068 1.346 2.555; H 5.796 1.790 2.095; H 4.244 1.664 2.101; O 0.740 -1.931 2.754; H 0.044 -2.409 2.254; H 0.559 -0.978 2.549; O -3.013 -0.189 -2.080; H -3.254 0.694 -2.402; H -2.075 -0.310 -2.342"}], "run_times": ["a search by a learned potential (OrbMol-v2, with a cheap continuum), with single points by B3LYP-D4 in C-PCM water in PySCF, 3 runs (3 to 17 atoms): 18 to 108 s each on 8 vCPUs (AMD EPYC).", "relaxation of the likeliest forms by B3LYP-D4 in C-PCM water, in PySCF (17 atoms): 334 s on 8 vCPUs (AMD EPYC).", "a search by a learned potential (OrbMol-v2, with a cheap continuum), with single points and forces by B3LYP-D4 in C-PCM water in PySCF, 2 runs (11 to 17 atoms): 82 to 99 s each on 8 vCPUs (Intel Xeon).", "relaxation of the likeliest forms by B3LYP-D4 in C-PCM water, in PySCF, 2 runs (3 to 11 atoms): 17 to 288 s each on 4 vCPUs (AMD EPYC).", "vibrations by B3LYP-D4 in C-PCM water, in PySCF, 3 runs (2 to 11 atoms): 5 to 203 s each on 4 vCPUs (AMD EPYC, Intel Xeon).", "def2-TZVPD single points in PySCF, in four functionals in SMD water, and in ωB97M-V also in C-PCM and a vacuum, 6 runs (2 to 17 atoms): 5 to 385 s each on 4 vCPUs (AMD EPYC, Intel Xeon).", "vibrations by B3LYP-D4 in C-PCM water, in PySCF (17 atoms): 204 s on 16 vCPUs (AMD EPYC).", "a search of outer waters by a learned potential (OrbMol-v2, with a cheap continuum), 6 runs (47 to 53 atoms): 431 to 1,294 s each on 32 vCPUs (AMD EPYC, Intel Xeon).", "relaxation with outer waters by B3LYP-D4 in C-PCM water, in PySCF, 6 runs (47 to 53 atoms): 426 to 778 s each on 16 vCPUs (AMD EPYC, Intel Xeon).", "vibrations with outer waters by B3LYP-D4 in C-PCM water, in PySCF, 12 runs (47 to 53 atoms): 958 to 2,217 s each on 32 vCPUs (AMD EPYC, Intel Xeon).", "def2-TZVPD single points in PySCF, in three functionals in SMD water, 6 runs (47 to 53 atoms): 686 to 1,286 s each on 16 vCPUs (AMD EPYC, Intel Xeon).", "relaxation by B3LYP-D4 in C-PCM water, in PySCF (2 atoms): 17 s on 4 vCPUs (AMD EPYC)."]}